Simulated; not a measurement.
{"formula": "Sr2YGaCr2O7", "space_group": "Ima2", "property": "band gap", "method": {"name": "HSE06, without phonons or spin–orbit coupling", "program": "dft", "known_error": "In our tests on 44 magnetic insulators of 3d metals, HSE06 missed the measured gap, mostly an edge of absorption, by 0.7 eV on average, and was usually too wide."}, "notes": ["Excitations within a partly filled d shell can absorb light far below this gap.", "Coordinates of k are in the reciprocal axes of the conventional cell.", "The remaining notes are on the crystal's structure and ground state.", "r²SCAN+U can choose the wrong magnetic order, or give one to a crystal that really has none."], "values": {"band_gap_eV": 2.77, "gap_type": "direct", "valence_top_at": "zone-boundary point k = (1, 0, 0)", "conduction_bottom_at": "zone-boundary point k = (1, 0, 0)", "least_direct_gap_eV": 2.77, "sizes_of_the_largest_moments_within_atomic_spheres_μB": {"Cr": 2.79}}, "structure": {"cell": {"a": 22.565, "b": 5.592, "c": 5.477}, "sites": [["Sr", "8c", 0.1524, 0.0198, 0], ["Y", "4a", 0, 0, 0.0059], ["Ga", "4b", 0.25, 0.5703, 0.9692], ["Cr", "8c", 0.0686, 0.5009, 0.0086], ["O", "4b", 0.25, 0.6297, 0.6281], ["O", "8c", 0.0646, 0.2265, 0.2348], ["O", "8c", 0.0675, 0.7252, 0.2843], ["O", "8c", 0.1757, 0.0473, 0.5298]], "relaxed_in": "r²SCAN+U (U = 1 eV on Cr)", "starting_structure": "a calculated one from the Materials Project"}, "ground_state": {"method": "r²SCAN+U", "program": "dft", "energy_above_hull_meV_per_atom": 58, "band_gap_eV": 1.99, "magnetic_order": "antiferromagnetic"}, "run_times": {"this_property": ["HSE06 single point with band energies (26 atoms, 25 k-points, bands at 6 k-points, spin-polarised): 1.9 min on 16 vCPUs (AMD EPYC)."]}}